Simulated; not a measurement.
{"formula": "CuAs2O4", "space_group": "P4_2/mbc", "property": "relaxed structure and ground state", "method": {"name": "RPBE", "program": "dft", "in_general": "The crystal is relaxed with density functional theory in a plane-wave PAW code, using RPBE, a GGA functional, with spin. DFT starts from a learned potential's guess (PET-MAD or PET-OMat) where that lies near the starting structure, and from the starting structure too where the guess goes far. A few collinear magnetic orders are tried wherever a moment survives, and the relaxation keeps the starting symmetry unless such an order lowers it. All this is at 0 K, for perfectly ordered crystals, without zero-point energy, spin–orbit coupling, a Hubbard U or long-range dispersion forces."}, "values": {"volume_Å3_per_atom": 22.91, "density_g_per_cm3": 2.87, "formation_energy_eV_per_atom": -0.901, "band_gap_eV": 0.9, "least_direct_gap_eV": 1.11, "magnetic_order": "antiferromagnetic", "net_spin_moment_μB_per_formula_unit": 0.0, "largest_atomic_spin_moment_μB": 0.59}, "structure": {"cell": {"a": 10.594, "c": 5.717}, "sites": [["Cu", "4d", 0, 0.5, 0.25], ["As", "8h", 0.1365, 0.2486, 0], ["O", "8g", 0.2534, 0.7534, 0.25], ["O", "8h", 0.0904, 0.4143, 0]], "relaxed_in": "RPBE", "starting_structure": "a measured one from the Crystallography Open Database", "before_relaxation": {"space_group": "P4_2/mbc", "cell": {"a": 8.592, "c": 5.573}, "sites": [["Cu", "4d", 0, 0.5, 0.25], ["As", "8h", 0.1613, 0.2008, 0], ["O", "8g", 0.2034, 0.7034, 0.25], ["O", "8h", 0.1246, 0.4029, 0]]}}, "measured": ["Measured at an unlisted temperature: a = 8.592 Å and c = 5.573 Å (Pertlik, Mineralogy and Petrology, 1975; COD 9009582). The relaxed volume is 56.0% larger. In the measured cell, the relaxed fractional coordinates put the farthest atom 0.61 Å from its measured place. One As atom's 3 nearest O in the measured crystal lie at a mean of 1.80 Å, and in the relaxed one the same atoms lie at a mean of 1.84 Å. Either the calculation or the measurement may be at fault, since published coordinates are often much less sure than the cell."], "notes_on_the_results": {"notes": ["Relaxed CuAs₂O₄: space group P4_2/mbc, 28 atoms in the primitive cell, 22.91 Å³ per atom, 2.87 g/cm³", "Neighbours: Cu has 4 O at 1.95 Å [CuO₄ square, angles 85 to 95°]. As has 3 O (1 at 1.82 and 2 at 1.85 Å) [AsO₃ trigonal pyramid]. O1 has 2 As at 1.85 Å (129° apart). O2 has 1 As at 1.82 Å and 2 Cu at 1.95 Å. The shortest Cu–Cu distance is 2.86 Å.", "The strongest bonds, judged by their lengths, form chains, and the shortest contact between those is Cu–O at 3.80 Å.", "DFT ends in this structure from a learned potential's guess, which lay near the starting structure.", "Formation energy: −0.901 eV per atom, from fcc Cu (space group Fm-3m), grey As (space group R-3m) and O₂ molecules.", "Magnetism: antiferromagnetic, with no net moment. Spins are opposed in all of the Cu–Cu pairs at 2.86 Å. The spins form alternating (101) layers, 2.5 Å apart. The moments within atomic spheres, whose radii are about 0.4 of each atom's shortest bond and so grow with it, are Cu ±0.59 μB.", "This is the lowest state found from 16 collinear starts. On the structure relaxed from parallel spins, rougher runs with fewer k-points give the states these energies in meV per Cu, by the share of Cu–Cu pairs that are opposed: this order (all at 2.84 Å and all at 7.42 Å), −14.2; all at 2.84 Å and half at 7.42 Å, −14.1; all at 2.84 Å and none at 7.42 Å, −14.1; half at 2.84 Å and none at 7.42 Å, −11.9; parallel, 0. With each relaxed and with the full k-points, this state lies 19.2 meV per Cu below parallel spins. The list leaves out further states, from −11.9 up.", "Band gap (RPBE): 0.90 eV, indirect, from Γ to Z. The least direct gap is 1.11 eV, at Z."]}, "run_times": {"this_calculation": ["RPBE single point, 13 runs (28 atoms): from 16 s (24 k-points, light settings) to 89 s (24 k-points, spin-polarised, light settings) on 4 vCPUs (Intel Xeon), summing to 9.3 min.", "RPBE single point, 7 runs (spin-polarised): from 14 s to 25 s (both of those: 56 atoms, 16 k-points, light settings) on 16 vCPUs, summing to 2.1 min.", "RPBE relaxation, 8 runs (spin-polarised): from 11 s (28 atoms, 45 k-points, 2 steps) to 76 s (56 atoms, 32 k-points, 2 steps) on 16 vCPUs, summing to 4.9 min.", "RPBE single point with band energies, 2 runs (28 atoms, 64 k-points, spin-polarised): 48 s (bands at 16 k-points) and 63 s (bands at 44 k-points) on 16 vCPUs (Intel Xeon).", "Together these used 3.0 vCPU-hours."]}}